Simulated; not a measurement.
{"formula": "LaCuNb2O7Cl", "space_group": "Pbam", "property": "refractive index and optical absorption", "method": {"name": "r²SCAN by independent particles, moved to HSE06's gap, without excitons, local fields, phonons or spin–orbit coupling", "program": "dft", "known_error": "We have no test on magnets, and in our tests on 54 other crystals with direct gaps over 1.2 eV, it missed the refractive index measured below the gap by 3% on average."}, "notes": ["The onsets share the error of HSE06's gap. In our tests on nine magnetic oxides of copper, HSE06's gap was always wider than the measured one, by 1.4 eV on average.", "The remaining notes are on the crystal's structure and ground state.", "r²SCAN can choose the wrong magnetic order, or give one to a crystal that really has none."], "caution": "Some of these results are doubtful; see the notes after them.", "values": {"refractive_index_at_long_wavelengths": 2.09, "electronic_permittivity": 4.38, "refractive_index_at_589_nm": 2.16, "refractive_index_at_589_nm_by_polarisation": {"along a": 2.11, "along b": 2.18, "along c": 2.2}, "birefringence_at_long_wavelengths": 0.086, "birefringence_at_589_nm": 0.094, "abbe_number": 19, "onset_of_direct_absorption_at_1_per_μm_eV": 3.35, "onset_above_band_gap_eV": 0.49, "onset_of_direct_absorption_at_10_per_μm_eV": 3.44, "direct_absorption_at_589_nm_per_μm": 0, "efficiency_of_an_ideal_solar_cell_0.5_μm_thick_by_direct_absorption_percent": 1.9}, "structure": {"cell": {"a": 7.764, "b": 7.778, "c": 11.745}, "sites": [["La", "4g", 0, 0.2399, 0], ["Cu", "4h", 0.2312, 0.4942, 0.5], ["Nb", "8i", 0.248, 0.5001, 0.1925], ["O", "4e", 0, 0, 0.1793], ["O", "4f", 0, 0.5, 0.138], ["O", "4g", 0.2107, 1, 0], ["O", "8i", 0.2219, 0.4997, 0.3426], ["O", "8i", 0.2499, 0.75, 0.1547], ["Cl", "4h", 0.0749, 0.2317, 0.5]], "relaxed_in": "r²SCAN", "starting_structure": "a calculated one from the Open Quantum Materials Database"}, "ground_state": {"method": "r²SCAN", "program": "dft", "energy_above_hull_meV_per_atom": 30, "magnetic_order": "antiferromagnetic"}, "notes_on_the_results": {"notes": ["Every transition is moved up by 1.77 eV, which makes the least direct gap 2.86 eV, as in HSE06. That is also its band gap.", "The transition across r²SCAN's least direct gap is forbidden or nearly so: its Kane energy 2|p|²/m is under 0.01 eV. The first transition at that point whose mean Kane energy is 1 eV or more lies 2.47 eV higher.", "Direct absorption that is under 1 per μm, but can still matter in a thick piece, begins at the least direct gap of 2.86 eV.", "Some polarisation reaches 1 per μm at 3.31 eV, and at 3.44 eV all of them do, a spread of 0.13 eV. By axis, it is first reached at 3.40 eV along a, 3.44 eV along b and 3.31 eV along c.", "Up to 10 eV, the mean ε₂, smoothed by 0.1 eV, has peaks of 2.0 at 4.0 eV and 6.1 at 7.2 eV.", "Sunlight (AM1.5G) offers 2.7 mA/cm² above the band gap of 2.86 eV, of which a film 500 nm thick on a mirror, with no reflection at its front, absorbs 0.8. With only the radiative loss of a perfect absorber with that gap, a film's efficiency would be 1.9%. That is as uncertain as the absorption near the edge.", "The shift exceeds the gap that it corrects, so the strength of the absorption near the edge is uncertain. Where that absorption is strong, the index is uncertain too, even at long wavelengths. In a magnet one shift for all transitions is crude, and those within an ion's own shell, which colour many such crystals, are missing. r²SCAN misplaces the f levels of La, so the transitions from or to them are unreliable.", "The remaining notes are on the crystal's structure and ground state.", "Without a U, the gap in r²SCAN of a compound with moments on an open d shell can be several times too narrow."]}, "run_times": {"this_property": ["HSE06 single point with band energies (96 atoms, 9 k-points, bands at 3 k-points, spin-polarised): 4.1 min on 32 vCPUs (AMD EPYC).", "r²SCAN single point with independent-particle optics (96 atoms, 32 k-points, 16-point k-mesh for the optics, 892 bands, k·p interpolation between the k-points, spin-polarised): 13 min on 16 vCPUs (AMD EPYC).", "r²SCAN single point with independent-particle optics (96 atoms, 32 k-points, 1 k-point for the optics, 298 empty bands, spin-polarised): 6.7 min on 16 vCPUs (AMD EPYC).", "Together these used 7.4 vCPU-hours."]}}